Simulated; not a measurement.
{"formula": "BaCuGaF6", "space_group": "C2", "property": "phonon spectrum", "method": {"name": "harmonic phonons by finite displacements in r²SCAN", "program": "Our DFT code for the forces and phonopy 4.13 for the interpolation, with our own scripts for the force constants and sums", "known_error": "In our tests of r²SCAN, 11 of 136 crystals with a measured structure had an imaginary mode, and in 7 crystals whose lowest mode was at 20i to 73i cm⁻¹, VASP's lay within 9 cm⁻¹ of it."}, "notes": ["The force constants are from frozen waves at 6 distinct wavevectors, on a superlattice that is at least 10 Å across.", "The LO–TO splitting is from Born charges and ε∞ found by perturbation theory in our DFT code with r²SCAN.", "The optical frequencies at Γ are without the shift of the longitudinal modes.", "The zone's boundary is listed only where a wave doubles the cell.", "The dispersion's lines are in the reciprocal axes of the conventional cell, and run from Γ up to the wave that doubles the primitive cell. A point with * is interpolated, which is least sure for the lowest branches, and can make a real mode imaginary. At ζ = 0 the longitudinal modes have their shift for that direction.", "A negative frequency is an imaginary one.", "Wavevectors q are in the reciprocal axes of the conventional cell. After ≡ comes the shortest equivalent one.", "The remaining notes are on the crystal's structure and ground state.", "r²SCAN puts Cu's and Ag's filled d levels too high, so such a compound's gap is typically 1 to 2 eV too narrow, and can close."], "caution": "Some of these results are doubtful; see the notes after them.", "structure": {"cell": {"a": 5.566, "b": 9.66, "c": 5.245, "beta": 92.63}, "sites": [["Ba", "2a", 0, 0, 0], ["Cu", "2b", 0, 0.3341, 0.5], ["Ga", "2b", 0, 0.678, 0.5], ["F", "4c", 0.1785, 0.543, 0.3359], ["F", "4c", 0.1846, 0.821, 0.3366], ["F", "4c", 0.2258, 0.693, 0.7764]], "relaxed_in": "r²SCAN", "starting_structure": "a calculated one from the Alexandria database"}, "values": {"has_imaginary_modes": true, "most_imaginary_frequency_cm-1": -44, "most_imaginary_at": "q = (1, 0, 1/2) ≡ (0, 1, 1/2)", "highest_frequency_cm-1": 549, "optical_frequencies_at_gamma_cm-1": [-36, 67, 83, 90, 97, 111, 137, 156, 171, 187, 212, 236, 240, 256, 262, 270, 350, 351, 401, 449, 461, 471, 497, 537], "highest_longitudinal_frequency_at_gamma_cm-1": 548, "frequencies_at_zone_boundary_cm-1": {"q = (1, 0, 1/2) ≡ (0, 1, 1/2)": [-44, 12, 48, 51, 76, 81, 92, 98, 104, 142, 143, 184, 200, 203, 239, 239, 249, 277, 304, 352, 375, 392, 453, 474, 482, 510, 534], "q = (1/2, 1/2, 1/2)": [-40, 46, 49, 74, 77, 78, 85, 104, 118, 140, 153, 164, 187, 195, 213, 246, 257, 279, 300, 356, 375, 413, 446, 477, 487, 493, 540], "q = (1, 0, 0) ≡ (0, 1, 0)": [-34, 20, 45, 49, 64, 83, 94, 110, 113, 131, 139, 197, 201, 208, 231, 246, 257, 259, 313, 351, 370, 400, 445, 477, 487, 495, 549], "q = (1/2, 1/2, 0)": [-30, 14, 57, 65, 76, 85, 87, 110, 123, 141, 155, 172, 192, 197, 219, 244, 261, 269, 287, 350, 364, 416, 445, 476, 482, 523, 541], "q = (0, 0, 1/2)": [25, 57, 61, 65, 72, 84, 90, 110, 122, 131, 144, 169, 182, 200, 241, 245, 264, 273, 281, 355, 359, 400, 457, 461, 484, 527, 535]}, "dispersion_cm-1": {"(ζ, 0, 0)": {"ζ = 0": [-26, 0, 0, 0, 68, 83, 90, 111, 115, 137, 169, 171, 187, 212, 239, 242, 262, 270, 277, 351, 353, 401, 457, 461, 491, 537, 547], "ζ = 1/2*": [-28, 32, 64, 68, 76, 78, 83, 106, 125, 140, 153, 180, 185, 200, 221, 242, 262, 271, 283, 354, 360, 416, 447, 476, 482, 522, 542], "ζ = 1": [-34, 20, 45, 49, 64, 83, 94, 110, 113, 131, 139, 197, 201, 208, 231, 246, 257, 259, 313, 351, 370, 400, 445, 477, 487, 495, 549]}, "(0, ζ, 0)": {"ζ = 0": [-36, 0, 0, 0, 67, 83, 90, 97, 137, 156, 163, 174, 187, 213, 236, 240, 256, 262, 313, 350, 367, 403, 449, 471, 491, 497, 548], "ζ = 1/2*": [-39, 18, 46, 54, 63, 69, 88, 89, 128, 147, 158, 188, 193, 207, 234, 243, 257, 261, 313, 351, 369, 401, 447, 474, 489, 496, 548], "ζ = 7/12*": [-39, 23, 50, 53, 62, 76, 87, 88, 125, 145, 154, 193, 194, 206, 233, 244, 257, 260, 313, 351, 369, 401, 446, 475, 489, 496, 549], "ζ = 1": [-34, 20, 45, 49, 64, 83, 94, 110, 113, 131, 139, 197, 201, 208, 231, 246, 257, 259, 313, 351, 370, 400, 445, 477, 487, 495, 549]}, "(0, 0, ζ)": {"ζ = 0": [-10, 0, 0, 0, 67, 83, 90, 98, 111, 147, 171, 176, 195, 212, 238, 243, 262, 270, 274, 351, 353, 401, 459, 461, 485, 530, 537], "ζ = 1/4*": [18, 37, 41, 52, 71, 81, 95, 97, 110, 140, 160, 174, 189, 206, 240, 243, 263, 271, 278, 352, 357, 401, 458, 461, 484, 528, 536], "ζ = 1/2": [25, 57, 61, 65, 72, 84, 90, 110, 122, 131, 144, 169, 182, 200, 241, 245, 264, 273, 281, 355, 359, 400, 457, 461, 484, 527, 535]}}, "density_of_states": {"bin_width_cm-1": 40, "percent_of_modes": [4, 13, 12, 9, 9, 6, 11, 4, 4, 4, 3, 7, 7, 4], "percent_imaginary": 3.4}, "mean_frequency_cm-1": null, "zero_point_energy_meV_per_atom": null, "vibrational_entropy_J_per_K_mol_atoms": null, "isochoric_heat_capacity_J_per_K_mol_atoms": null}, "ground_state": {"method": "r²SCAN", "program": "our DFT code", "energy_above_hull_meV_per_atom": 127, "magnetic_order": "none"}, "notes_on_the_results": {"notes": ["There are imaginary modes at 5 of the 6 wavevectors that were calculated. The lowest calculated mode is 44i cm⁻¹ at q = (1, 0, 1/2) ≡ (0, 1, 1/2). It has 52% of its kinetic energy on F, 35% on Ba and 13% on Cu. F moves furthest. So the crystal would distort at 0 K, unless zero-point motion prevents it. Heat can make such a structure stable, which harmonic phonons can't show.", "The sums over the modes don't count as values, since they need every mode to be real. With every imaginary mode, which is 3.4% of all, taken as a real one of the same size, the sums over the zone give a mean frequency of 236 cm⁻¹, a zero-point energy of 43.9 meV per atom, and at 298 K an entropy of 31.0 and a heat capacity of 21.7 J/(K·mol of atoms). The lowest gap in the spectrum runs from 313 to 350 cm⁻¹."]}, "run_times": {"this_property": ["Our DFT code, r²SCAN single point, 33 runs (9 atoms, 192 k-points): 24 to 38 s each on 4 vCPUs (Intel Xeon), summing to 15 min.", "Our DFT code, r²SCAN single point, 98 runs (18 atoms, 96 k-points): 8 to 32 s each on 16 vCPUs, summing to 26 min.", "Our DFT code, r²SCAN DFPT permittivity and Born charges with their ground state (9 atoms, 5×5×5 k-mesh, further k-points of its own for the field's response): 16 s on 16 vCPUs (AMD EPYC).", "phonopy, phonon spectrum and thermal properties from given force constants (9 atoms): 5 s on 4 vCPUs (AMD EPYC).", "phonopy, phonon density of states from given force constants (9 atoms): 3 s on 4 vCPUs (AMD EPYC).", "phonopy, phonon dispersion from given force constants (9 atoms): 2 s on 4 vCPUs (AMD EPYC).", "Together these used 8.1 vCPU-hours."]}}